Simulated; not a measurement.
{"formula": "Y4Al3Si", "space_group": "Imm2", "property": "magnetic ground state among collinear orders", "method": {"name": "r²SCAN", "program": "dft", "known_error": "On metals with no moment on V to Ni or in an f shell in our tests, it told rightly whether a magnet has a net moment or is an antiferromagnet in 4 of 7, gave moments to 7 of 18 that have no magnetic order, and made weak magnets' moments several times too large. Its competing phases and elements may have used any of our builds. Put on one zero, their energies agreed within 0.13 meV per atom in nine of ten, but about one magnetic run in fifty ended in another state."}, "notes": ["The moments are spins alone, and a site's is that within a sphere whose radius is about 0.4 of its atom's shortest bond.", "A label such as Y1 counts that element's sites, in the structure's order."], "caution": "Some of these results are doubtful; see the notes after them.", "values": {"magnetic_order": "antiferromagnetic", "kind_of_order_is_decided_in_this_method": false, "net_moment_μB_per_formula_unit": 0.0, "site_moments_μB": {"Y1": [0.13, -0.13], "Y2": [0.11, -0.11], "Y3": [0.13, -0.13], "Y4": [0.14, -0.14]}, "list_of_orders": [{"order": "the ground state's order (spins opposed in all of the Y4–Y4 pairs at 11.56 Å)", "energy_meV_per_magnetic_atom": -7.0}, {"order": "weak moments", "energy_meV_per_magnetic_atom": -5.1}, {"order": "parallel spins on Y4 with Y1 and Y2 opposed", "energy_meV_per_magnetic_atom": -5.0}, {"order": "parallel spins", "energy_meV_per_magnetic_atom": 0}]}, "structure": {"cell": {"a": 3.975, "b": 4.348, "c": 22.386}, "sites": [["Y", "2a", 0, 0, 0], ["Y", "2a", 0, 0, 0.3951], ["Y", "2b", 0, 0.5, 0.1544], ["Y", "2b", 0, 0.5, 0.757], ["Al", "2a", 0, 0, 0.5423], ["Al", "2a", 0, 0, 0.86], ["Al", "2b", 0, 0.5, 0.6124], ["Si", "2b", 0, 0.5, 0.2899]], "relaxed_in": "r²SCAN", "starting_structure": "a calculated one, made by putting other elements into a structure from the Materials Project or the Crystallography Open Database and relaxing it with the learned potential PET-OMat"}, "ground_state": {"method": "r²SCAN", "program": "dft", "energy_above_hull_meV_per_atom": 5}, "notes_on_the_results": {"notes": ["By their coarse meshes of k-points, the list's energies can be several meV off.", "The magnetic order is undecided, since the lowest states are too close to rank with confidence. The values are for one of them. Spins are opposed in all of the Y2–Y4 pairs at 3.67 Å and in none of the Y3–Y4 pairs at 3.74 Å. Only some starts reach its moments, and DFT often gives such a metal moments that the real one lacks, so this one's may not be real.", "This is the lowest state found from 12 collinear starts. The list's distances and energies, per Y, are from rougher runs with fewer k-points, on the structure relaxed from parallel spins. With the two compared states relaxed and with the full k-points, this state lies 1.8 meV per Y below the state with weak moments. The list leaves out the state without moments, which lies at +11.2."]}}